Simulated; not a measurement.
{"formula": "Mn2FeWO6", "space_group": "P1", "property": "a calculation that gave no result", "of": {"calculation": "a slab", "settings": {"faces": 3, "most_electrons": 3000, "hybrid_electrons": 1650, "states": true, "thickness": 12, "hybrid": true}, "face": "(-1 1 1)", "cut": "1 of 2"}, "method": {"name": "a slab, for the crystal as relaxed in r²SCAN+U (U = 1.7 eV on Mn, 2.5 eV on Fe and 3 eV on W)", "program": "dft"}, "notes": ["Those differ slightly, which adds to the error of any difference between the runs, and can by itself fail a check.", "The remaining notes are on the crystal's structure and ground state.", "In our tests on oxides, the gap in r²SCAN with a U missed measured ones by 0.5 eV on average, and was about as often too wide as too narrow.", "With spin–orbit coupling a gap in r²SCAN+U is usually too narrow, so it needn't be nearer the real one than the gap without.", "r²SCAN+U can choose the wrong magnetic order, or give one to a crystal that really has none.", "With a U, an order of the d orbitals can distort a crystal far more than it really does."], "caution": "The crystal's structure or ground state is in some doubt; see the notes after the results.", "structure": {"cell": {"a": 5.286, "b": 5.292, "c": 5.53, "alpha": 117.43, "beta": 91.47, "gamma": 119.3}, "sites": [["Mn", "1a", 0, 0, 0], ["Mn", "1a", 0.4925, 0.9879, 0.4834], ["Fe", "1a", 0.7721, 0.546, 0.3276], ["W", "1a", 0.2813, 0.5623, 0.8448], ["O", "1a", 0.0815, 0.7247, 0.1225], ["O", "1a", 0.1635, 0.7041, 0.6335], ["O", "1a", 0.399, 0.4705, 0.1296], ["O", "1a", 0.5326, 0.4598, 0.6458], ["O", "1a", 0.6447, 0.0334, 0.1155], ["O", "1a", 0.9291, 0.1088, 0.6478]], "relaxed_in": "r²SCAN+U (U = 1.7 eV on Mn, 2.5 eV on Fe and 3 eV on W)", "starting_structure": "a calculated one from the Materials Project"}, "ground_state": {"method": "r²SCAN+U", "program": "dft", "energy_above_hull_meV_per_atom": 33, "magnetic_order": "antiferromagnetic"}, "notes_on_the_results": {"notes": ["The slab of (-1 1 1) gave no values. A run needed more time or memory than it was given.", "The remaining notes are on the crystal's structure and ground state.", "The crystal's relaxation began in space group R3 with 10 atoms in the primitive cell, and didn't keep that symmetry.", "The lowest calculated mixture of competing phases rests on the fitted energy of Fe, with which that metal's compounds are usually off by 0.1 eV for each of its atoms, and seldom by over 0.3. Alloys and other metal-rich compounds of Fe are left out in r²SCAN+U, and one of them might lower the mixture."]}, "run_times": {"this_calculation": ["The learned potential PET-OMat, first guess at the structure, which DFT may not use (20 atoms): 15 s on 4 vCPUs (AMD EPYC).", "The learned potential PET-OMat, screening and relaxations of candidate slabs, 5 runs: from 73 s (at most 96 atoms, 1 face) to 5.9 min (at most 96 atoms, 13 faces) on 16 vCPUs, summing to 13 min.", "r²SCAN+U single point, 10 runs (spin-polarised): from 15 s (20 atoms, 48 k-points) to 13 min (120 atoms, 8 k-points, cell with vacuum) on 16 vCPUs (AMD EPYC), summing to 25 min.", "r²SCAN+U single point, 2 runs (120 atoms, 44 k-points, spin-polarised, cell with vacuum): 28 to 48 min each on 32 vCPUs (AMD EPYC).", "r²SCAN+U relaxation in a fixed cell, 3 runs (spin-polarised): from 49 s (20 atoms, 48 k-points, 6 steps) to 4.9 min (60 atoms, 16 k-points, cell with vacuum, 8 steps) on 16 vCPUs (AMD EPYC), summing to 9.3 min.", "r²SCAN+U single point with band energies, 2 runs (spin-polarised): 12 s (20 atoms, 32 k-points, bands at 1 k-point) and 3.7 min (60 atoms, 16 k-points, bands at 38 k-points, cell with vacuum) on 16 vCPUs (AMD EPYC).", "HSE06 single point with band energies (20 atoms, 32 k-points, bands at 3 k-points, spin-polarised): 94 s on 16 vCPUs (AMD EPYC).", "PBEsol+U single point, 2 runs (20 atoms, 12 k-points, spin-polarised): 16 to 17 s each on 4 vCPUs (AMD EPYC).", "PBEsol+U search for the lowest filling of the orbitals (20 atoms, 12 k-points, spin-polarised, light settings): 68 s on 4 vCPUs (AMD EPYC).", "HSE06 single point with band energies (20 atoms, 32 k-points, bands at 3 k-points, spin-polarised): 8.3 min on 16 vCPUs (AMD EPYC).", "HSE06 single point (40 atoms, 9 k-points, spin-polarised, cell with vacuum): 45 min on 16 vCPUs (AMD EPYC).", "r²SCAN+U single point, with its SCF unconverged, 4 runs (120 atoms, spin-polarised, cell with vacuum): from 36 min (8 k-points) to 8.8 h (44 k-points) on 32 vCPUs, summing to 14 h.", "r²SCAN+U single point, 2 runs (120 atoms, 8 k-points, spin-polarised, cell with vacuum): 2.5 to 4.5 h each on 32 vCPUs (AMD EPYC).", "r²SCAN+U single point, out of memory (120 atoms, 44 k-points, spin-polarised, cell with vacuum): 35 s on 32 vCPUs (Intel Xeon).", "r²SCAN+U single point (120 atoms, 9 k-points, spin-polarised, cell with vacuum): 15 min on 32 vCPUs (AMD EPYC).", "r²SCAN+U single point (20 atoms, 81 k-points, spin-polarised): 17 s on 16 vCPUs (AMD EPYC).", "Together these used 738 vCPU-hours."]}}